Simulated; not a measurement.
{"formula": "AuCl3", "space_group": "P2_1/c", "property": "relaxed structure and ground state", "method": {"name": "PBE", "program": "VASP 6.6.1", "in_general": "The crystal is relaxed with density functional theory in VASP, a plane-wave PAW code, using PBE, a GGA functional, with spin. DFT starts from a learned potential's guess (PET-MAD or PET-OMat) where that lies near the starting structure, and from the starting structure too where the guess goes far. A few collinear magnetic orders are tried wherever a moment survives, and the relaxation keeps the starting symmetry unless such an order lowers it. All this is at 0 K, for perfectly ordered crystals, without zero-point energy, spin–orbit coupling, a Hubbard U or long-range dispersion forces. VASP gives the energies, forces and stresses, and our own optimiser moves the atoms and the cell, with the stress corrected for the finite cutoff."}, "caution": "Some of these results are doubtful; see the notes after them.", "values": {"volume_Å3_per_atom": 34.13, "density_g_per_cm3": 3.69, "formation_energy_eV_per_atom": -0.322, "band_gap_eV": 1.41, "least_direct_gap_eV": 1.45, "magnetic_order": "none"}, "structure": {"cell": {"a": 7.077, "b": 11.934, "c": 7.237, "beta": 116.67}, "sites": [["Au", "4e", 0.0417, 0.0856, 0.2108], ["Cl", "4e", 0.1722, 0.6569, 0.1595], ["Cl", "4e", 0.2483, 0.0048, 0.0627], ["Cl", "4e", 0.3299, 0.1681, 0.4656]], "relaxed_in": "PBE", "starting_structure": "a measured one from the Crystallography Open Database", "before_relaxation": {"space_group": "P2_1/c", "cell": {"a": 6.57, "b": 11.04, "c": 6.44, "beta": 113.3}, "sites": [["Au", "4e", 0.0415, 0.0868, 0.2337], ["Cl", "4e", 0.18, 0.662, 0.105], ["Cl", "4e", 0.258, 0.003, 0.059], ["Cl", "4e", 0.335, 0.169, 0.509]]}}, "measured": ["Measured at an unlisted temperature: a = 6.570 Å, b = 11.040 Å, c = 6.440 Å and β = 113.30° (Clark et al., Acta Crystallographica, 1958; COD 2310075). The relaxed volume is 27.3% larger. In the measured cell, the relaxed fractional coordinates put the farthest atom 0.38 Å from its measured place."], "notes_on_the_results": {"notes": ["Relaxed AuCl₃: space group P2_1/c, 16 atoms in the primitive cell, 34.13 Å³ per atom, 3.69 g/cm³", "Neighbours: Au has 4 Cl (2 at 2.27, 1 at 2.37 and 1 at 2.38 Å) [AuCl₄ square, angles 85 to 92°]. Cl1 has 1 Au at 2.27 Å. Cl2 has 2 Au at 2.37 and 2.38 Å (95° apart). Cl3 has 1 Au at 2.27 Å. The shortest Au–Au distance is 3.50 Å.", "The strongest bonds, judged by their lengths, form separate Au₂Cl₆ groups, and the shortest contact between those is Au–Cl at 3.91 Å.", "DFT ends in this structure both from the starting structure and from a learned potential's guess.", "Formation energy: −0.322 eV per atom, from fcc Au (space group Fm-3m) and Cl₂ molecules.", "Magnetism: no moments survive from a start with parallel spins.", "Band gap (PBE): 1.41 eV, indirect, from Γ to a point near k = (0.39, 0, −0.51). The least direct gap is 1.45 eV, at the zone-boundary point k = (0.5, 0, 0). Here k is in the reciprocal axes of the conventional cell."], "on_the_method": {"caveats": ["Its layers, chains or molecules are all but unbound in this functional, so its volume probably depends on where the relaxation stopped."]}}, "run_times": {"this_calculation": ["VASP, PBE single point, 2 runs (16 atoms, 12 k-points, spin-polarised, light settings): 52 s to 2.2 min each on 32 vCPUs (AMD EPYC).", "The learned potential PET-OMat, finite-difference Hessian to precondition DFT's relaxation, 5 runs (16 atoms): 10 to 12 s each on 4 vCPUs (AMD EPYC), summing to 53 s.", "VASP, PBE relaxation, 5 runs (16 atoms): from 1.8 min (12 k-points, 3 steps) to 8.1 min (48 k-points, 5 steps) on 32 vCPUs (AMD EPYC), summing to 26 min.", "VASP, PBE single point with band energies (16 atoms, 18 k-points, bands at 118 k-points): 4.0 min on 32 vCPUs (AMD EPYC).", "Together these used 18 vCPU-hours."]}}